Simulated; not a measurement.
{"formula": "Cu2MnSiS4", "space_group": "Pmn2_1", "property": "spontaneous polarisation and its reversal", "method": {"name": "r²SCAN, by the Berry phase along a path from a relaxed non-polar structure, at 0 K", "program": "The DFT code, with our own scripts for that structure, the path, the branch and the barrier", "known_error": "No measurement tests this route's polarisation, but those of 22 ferroelectric phases were typically 28% from the measured ones in our tests."}, "notes": ["The polarisation by this route is the change from the reference, a non-polar structure halfway to the reversed crystal, on the one branch that the Berry phase follows over 11 points of a path from there to the crystal, which are interpolated and not relaxed. It is the charge that this route carries, and one that moves other atoms, or turns whole molecules, can give another size or the opposite sign.", "The reference was relaxed with its symmetry held, and is given with its own axes, origin and order of sites.", "The shifts of the crystal's sites run from the reference to the crystal, and are measured from the mean of the S atoms.", "The reference is the top of the path. Another route could be easier.", "The ideal field comes from the path's steepest slope of the energy against the polarisation, with the whole crystal turning over at once. Real crystals switch at far lower fields, by moving the walls between domains, if they don't break down first.", "The remaining notes are on the crystal's structure and ground state.", "r²SCAN can choose the wrong magnetic order, or give one to a crystal that really has none."], "caution": "Some of these results are doubtful; see the notes after them.", "values": {"spontaneous_polarisation_μC_per_cm2": null, "switching_barrier_upper_bound_meV_per_atom": 217, "polar_well_depth_upper_bound_meV_per_atom": 217, "ideal_switching_field_upper_bound_MV_per_cm": 57.0, "polarisation_by_this_route_μC_per_cm2": 67.4, "its_components_along_the_axes_μC_per_cm2": {"c": 67.4}, "quanta_between_branches_μC_per_cm2": {"c": 33.5}, "shifts_along_the_polarisation_Å": {"Cu": 0.83, "Mn": 0.77, "Si": 0.77, "S1": 0.11, "S2": -0.16, "S3": 0.03}, "reference_band_gap_eV": 0.88, "reference_energy_above_the_crystal_meV_per_atom": 217, "reference_structure": {"space_group": "P2/c", "cell": {"a": 5.724, "b": 6.598, "c": 9.616, "beta": 126.25}, "sites": [["Cu", "4g", 0.1489, 0.1798, 0.0096], ["Mn", "2e", 0, 0.3406, 0.25], ["Si", "2f", 0.5, 0.6731, 0.25], ["S", "2e", 0, 0.6906, 0.25], ["S", "2f", 0.5, 0.3528, 0.25], ["S", "4g", 0.2868, 0.156, 0.5202]]}}, "structure": {"cell": {"a": 7.491, "b": 6.379, "c": 6.159}, "sites": [["Cu", "4b", 0.2485, 0.1764, 0], ["Mn", "2a", 0, 0.3439, 0.4912], ["Si", "2a", 0, 0.6761, 0.9909], ["S", "2a", 0, 0.3569, 0.8838], ["S", "2a", 0, 0.6904, 0.3389], ["S", "4b", 0.2311, 0.8364, 0.8696]], "relaxed_in": "r²SCAN", "starting_structure": "a calculated one from the Materials Project"}, "ground_state": {"method": "r²SCAN", "program": "dft", "energy_above_hull_meV_per_atom": 0, "magnetic_order": "antiferromagnetic"}, "notes_on_the_results": {"notes": ["The polarisation is given as this route's and not as the crystal's, since the route breaks covalent bonds of S and Si, and so doesn't show that a field could reverse the crystal.", "The path has a gap at every point that was calculated.", "The remaining notes are on the crystal's structure and ground state.", "Without a U, the gap in r²SCAN of a compound with moments on an open d shell can be several times too narrow."]}, "run_times": {"this_property": ["r²SCAN relaxation, 2 runs (32 atoms, spin-polarised): 81 s (18 k-points, 3 steps) and 4.3 min (16 k-points, 26 steps) on 16 vCPUs (AMD EPYC).", "r²SCAN single point (32 atoms, 72 k-points, spin-polarised): 58 s on 16 vCPUs (AMD EPYC).", "r²SCAN single point with band energies, 2 runs (32 atoms, 72 k-points, spin-polarised): 52 s (bands at 37 k-points) and 87 s (bands at 88 k-points) on 16 vCPUs (AMD EPYC).", "r²SCAN single point with Berry-phase polarisation, 13 runs (32 atoms, 36 k-points, spin-polarised): 1.7 to 6.2 min each on 16 vCPUs, summing to 38 min.", "Together these used 13 vCPU-hours."]}}